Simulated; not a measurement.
{"material": "P6₃/mcm Zr₅Si₃(0001) on Pm-3m MgAg(111)", "family": "joints between two conductors", "design": {"substrate": "MgAg", "film": "Zr5Si3", "fit": 1}, "method": "One abrupt interface between two stoichiometric slabs in vacuum, at 0 K, with the film strained to the substrate. Indices are on the axes of each space group's standard setting. Each crystal was relaxed beforehand in r²SCAN+rVV10 in VASP. The learned potential PET-MAD ranked its faces and endings, and with D3 chose the arrangement, and but for magnetic metals and some other magnets set the film's thinning and inner displacements and each slab's far face, which DFT holds as they are. r²SCAN+rVV10 in our DFT code (PAW, 480 eV, dipole correction) relaxed up to 6 Å on each side of the interface, and the same atoms of each slab alone, for up to three pairs of endings. The values are those of the pair with the highest work of separation less the cost of its two cuts, which is the potential's less what the bare slabs gain in DFT.", "check_against_measurements": {"summary": "The works were compared with published values for 30 pairs. The 6 pairs of solid elements, whose values rest on estimated surface energies, were 0.27 J/m² off (root mean square), but the 24 of a metal on a carbide, nitride or boride, mostly measured as liquid drops and then raised by 28% (the median by which the solid metals' calculated surface energies exceed their liquids' measured surface tensions), were 1.3 J/m² too high on average, and their differences hardly beat predicting none (1.15 against 1.26 J/m²). The work functions of 41 faces, nearly all of elements, were 0.31 eV off, and 0.11 eV too low on average. Works between other compounds, and the distance, are unchecked. About a fifth of the library was added after this comparison: most of its magnets, ordered alloys and semimetals, every crystal of over 24 atoms, and those with Pr, Nd or a noble gas.", "properties": {"work of separation": {"bar": "missed, with an error in a change of 1.18 J/m², against a bar of 0.45 and 1.44 for predicting no change", "least_change_taken_as_resolved": "1.45 J/m²"}, "contact potential": {"bar": "missed, with an error in a change of 0.41 eV, against a bar of 0.30 and 0.82 for predicting no change", "least_change_taken_as_resolved": "0.45 eV"}}}, "warnings": ["Nothing tests how far the two crystals would react in time, or whether this interface could be grown. Other faces, endings or oxygen contents can give very different values."], "substrate": {"formula": "MgAg", "space_group": "Pm-3m", "lattice_lengths_A": [3.286, 3.286, 3.286], "face": "(111)", "cells_in_the_ending": 1, "outer_planes_before_relaxing": "Ag, Mg at 0.9 Å, Ag at 1.9 Å, Mg at 2.8 Å", "on_the_relaxed_bare_face": "each element's outermost atom lies at a depth of 0.0 Å for Ag and 0.6 Å for Mg", "bare_work_function_eV": 3.92}, "film": {"formula": "Zr5Si3", "space_group": "P6_3/mcm", "lattice_lengths_A": [7.985, 7.985, 5.552], "face": "(0001)", "cells_in_the_ending": 1, "outer_planes_before_relaxing": "Zr₂, Zr₃Si₃ at 1.4 Å, Zr₂ at 2.8 Å", "on_the_relaxed_bare_face": "each element's outermost atom lies at a depth of 0.0 Å for Zr and 1.2 Å for Si", "note": "The lattice lengths are the unstrained crystal's, and the bare levels the strained film's.", "bare_work_function_eV": 2.92}, "fit": "1 cell of Zr₅Si₃(0001) on 3 of MgAg(111), with [11-20] along [1-21], in 56.1 Å² and 82 atoms; the film is strained by +0.8% and +0.8% in the plane and −0.4% along its normal", "values": {"work_of_separation_J_per_m2": 3.04, "shortest_distance_across_A": 2.55, "contact_potential_eV": -0.99}, "standard_errors": {}, "definitions": {"work_of_separation_J_per_m2": "The energy to part the interface into two relaxed slabs, with the film still strained.", "shortest_distance_across_A": "The shortest distance between an atom of the substrate and one of the film.", "contact_potential_eV": "The film's work function less the substrate's, on the bare faces that join."}, "search": ["the learned potential PET-MAD, with D3's dispersion, relaxed 96 placings of 6 pairs of endings, and has a work of separation of 3.16 J/m² for this one", "MgAg ends, before relaxing and in one cell of its face, in Ag, Mg at 0.9 Å, Ag at 1.9 Å, Mg at 2.8 Å", "Zr₅Si₃ ends, before relaxing and in one cell of its face, in Zr₂, Zr₃Si₃ at 1.4 Å, Zr₂ at 2.8 Å"], "other_endings": ["in the same DFT with MgAg ending in Mg, Ag at 0.9 Å, Mg at 1.9 Å, Ag at 2.8 Å, which ranks 0.20 J/m² behind: contact potential −0.51 eV and work of separation 2.83 J/m², with a bare work function of 3.43 eV for MgAg and Si–Mg nearest across (its joined cell's furthest atom, of Mg, moved 0.59 Å)", "in the same DFT with Zr₅Si₃ ending in Zr₃Si₃, Zr₂ at 1.4 Å, Zr₃Si₃ at 2.8 Å, which ranks 0.51 J/m² behind: contact potential +0.15 eV and work of separation 2.52 J/m², with a bare work function of 4.06 eV for Zr₅Si₃ and Si–Mg nearest across (its joined cell's furthest atom, of Ag, moved 0.43 Å)"], "bonding": "shortest distance across 2.55 Å (Si–Ag, the film's atom first); contacts within 1.17 times their covalent radii and 0.7 Å of both atoms' shortest: Si–Ag 5.3 per nm² at 2.55–2.57 Å, Zr–Ag 25.0 per nm² at 2.95–3.16 Å, Zr–Mg 16.0 per nm² at 3.18–3.50 Å", "structure": {"cell_A": [[0.0, 8.049, 0.0], [-6.97, -4.024, 0.0], [0.0, 0.0, 40.32]], "symbols": "Mg Ag Mg Ag Mg Ag Mg Ag Mg Ag Mg Ag Mg Ag Mg Ag Mg Ag Mg Ag Mg Ag Mg Ag Mg Ag Mg Ag Mg Ag Mg Ag Mg Ag Mg Ag Mg Ag Mg Ag Mg Ag Zr Zr Zr Si Si Si Zr Zr Zr Zr Zr Si Si Si Zr Zr Zr Zr Zr Si Si Si Zr Zr Zr Zr Zr Si Si Si Zr Zr Zr Zr Zr Si Si Si Zr Zr", "substrate_atoms": 42, "positions_from_the_learned_potential_A": [[-4.64, 2.69, 7.41], [-2.32, 1.34, 8.37], [-4.65, 0.0, 9.2], [-4.65, 2.68, 10.2], [-2.32, 1.34, 11.15], [-4.65, 0.0, 12.06], [-4.65, 2.68, 13.01], [-2.32, 1.34, 13.95], [-4.65, -0.0, 14.84], [-4.62, 2.66, 15.83], [-2.29, 1.31, 16.82], [-4.65, -0.02, 17.59], [-4.51, 2.58, 18.67], [-1.9, 1.07, 19.68], [-6.97, -1.34, 7.41], [-4.64, 5.37, 8.37], [-6.97, 4.02, 9.2], [-0.0, 2.68, 10.2], [-4.65, 5.37, 11.15], [-0.0, 0.0, 12.06], [0.0, 2.68, 13.01], [-4.65, -2.68, 13.95], [-0.0, 8.04, 14.93], [-0.0, 2.71, 15.83], [-4.69, 5.33, 16.81], [-0.01, 8.04, 17.78], [-0.01, 2.84, 18.67], [-5.07, 5.11, 19.66], [-2.32, -1.34, 7.41], [-6.97, 1.34, 8.37], [-2.32, 4.02, 9.2], [-2.32, -1.34, 10.2], [-6.97, 1.34, 11.15], [-2.33, 4.02, 12.06], [-2.32, -1.34, 13.01], [-0.0, 5.37, 13.95], [-2.32, 4.02, 14.85], [-2.35, 6.69, 15.83], [-0.0, 5.4, 16.82], [-2.34, 4.02, 17.59], [-2.49, 6.61, 18.67], [-0.02, 5.85, 19.68], [-5.24, 2.99, 32.89], [-0.02, 2.01, 32.89], [-1.78, 7.02, 32.89], [-2.69, 1.52, 32.91], [-0.02, 4.95, 32.91], [-4.32, 5.55, 32.91], [-4.67, -0.02, 31.81], [-2.35, 4.0, 31.81], [-1.79, 1.0, 30.22], [-0.02, 5.98, 30.22], [-5.22, 5.03, 30.22], [-4.27, 2.44, 30.29], [-0.02, 3.12, 30.29], [-2.74, 6.46, 30.29], [-2.34, 4.01, 28.89], [-4.67, -0.02, 28.89], [-5.22, 2.98, 27.49], [-0.02, 2.03, 27.49], [-1.79, 7.01, 27.49], [-2.73, 1.54, 27.49], [-0.02, 4.9, 27.49], [-4.28, 5.57, 27.49], [-4.67, -0.02, 26.11], [-2.34, 4.01, 26.11], [-1.79, 1.0, 24.72], [-0.02, 5.99, 24.72], [-5.22, 5.03, 24.72], [-4.27, 2.44, 24.72], [-0.02, 3.12, 24.71], [-2.73, 6.46, 24.72], [-2.34, 4.01, 23.33], [-4.66, -0.02, 23.33], [-5.24, 3.0, 22.03], [-0.02, 2.01, 22.02], [-1.77, 7.02, 22.03], [-2.8, 1.59, 22.03], [-0.02, 4.82, 22.03], [-4.21, 5.61, 22.03], [-4.67, -0.01, 20.52], [-2.34, 4.0, 20.52]], "relaxed_positions_A": [[-4.64, 2.69, 7.41], [-2.32, 1.34, 8.37], [-4.65, 0.0, 9.2], [-4.65, 2.68, 10.2], [-2.32, 1.34, 11.15], [-4.65, 0.0, 12.06], [-4.65, 2.68, 13.01], [-2.32, 1.34, 13.95], [-4.65, 0.0, 14.89], [-4.63, 2.67, 15.87], [-2.31, 1.32, 16.9], [-4.67, -0.01, 17.66], [-4.52, 2.59, 18.74], [-1.76, 1.0, 19.8], [-6.97, -1.34, 7.41], [-4.64, 5.37, 8.37], [-6.97, 4.02, 9.2], [-0.0, 2.68, 10.2], [-4.65, 5.37, 11.15], [-0.0, 0.0, 12.06], [0.0, 2.68, 13.01], [-4.65, -2.68, 13.95], [-0.0, 8.05, 14.96], [-0.01, 2.7, 15.86], [-4.69, 5.35, 16.88], [-0.01, 8.04, 17.8], [-0.02, 2.88, 18.75], [-5.18, 5.08, 19.76], [-2.32, -1.34, 7.41], [-6.97, 1.34, 8.37], [-2.32, 4.02, 9.2], [-2.32, -1.34, 10.2], [-6.97, 1.34, 11.15], [-2.33, 4.02, 12.06], [-2.32, -1.34, 13.01], [0.0, 5.37, 13.95], [-2.33, 4.02, 14.89], [-2.35, 6.7, 15.87], [-0.01, 5.4, 16.88], [-2.34, 4.03, 17.66], [-2.52, 6.6, 18.75], [-0.03, 5.95, 19.76], [-5.23, 3.0, 32.99], [-0.02, 2.02, 32.99], [-1.78, 7.02, 32.99], [-2.68, 1.53, 33.01], [-0.02, 4.96, 33.0], [-4.32, 5.55, 33.01], [-4.66, -0.01, 31.9], [-2.34, 4.01, 31.9], [-1.79, 1.01, 30.32], [-0.02, 5.99, 30.31], [-5.21, 5.04, 30.32], [-4.27, 2.44, 30.38], [-0.02, 3.13, 30.39], [-2.73, 6.47, 30.38], [-2.34, 4.01, 28.99], [-4.66, -0.01, 28.99], [-5.21, 2.99, 27.59], [-0.01, 2.04, 27.59], [-1.79, 7.02, 27.59], [-2.72, 1.55, 27.59], [-0.02, 4.91, 27.59], [-4.28, 5.58, 27.59], [-4.66, -0.01, 26.2], [-2.34, 4.01, 26.2], [-1.76, 1.0, 24.83], [-0.01, 5.98, 24.82], [-5.2, 5.04, 24.82], [-4.25, 2.43, 24.8], [-0.01, 3.11, 24.83], [-2.72, 6.47, 24.83], [-2.33, 4.03, 23.42], [-4.67, -0.02, 23.42], [-5.24, 3.01, 22.11], [-0.01, 2.04, 22.14], [-1.78, 7.01, 22.14], [-2.8, 1.6, 22.07], [-0.01, 4.84, 22.06], [-4.21, 5.61, 22.06], [-4.65, 0.02, 20.61], [-2.35, 4.0, 20.61]], "largest_force_eV_per_A": 0.023}, "run_times": ["structure search with the learned potential PET-MAD and D3 (82 atoms): 167 s on 16 vCPUs (AMD EPYC).", "r²SCAN+rVV10 relaxation of a slab in our DFT code, 7 runs (40 to 82 atoms): 42 to 115 s each on 16 vCPUs (AMD EPYC, Intel Xeon).", "r²SCAN+rVV10 single point of a slab in our DFT code, 7 runs (40 to 82 atoms): 39 to 437 s each on 16 vCPUs (AMD EPYC, Intel Xeon)."]}